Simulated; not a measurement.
{"formula": "BaZrS3", "space_group": "Pnma", "property": "point defect", "of": {"defect": "V on Zr's site"}, "method": {"name": "r²SCAN+rVV10 supercell at one k-point, searched from several starting structures in PBEsol, corrected for its size, and set against HSE06's band edges", "program": "VASP 6.6.1, with our DFT code for the band edges and the permittivity, and pydefect 0.10.1 for the correction", "known_error": "Twenty-nine levels of Ti to Cu, nearly all in tetrahedral semiconductors, were 0.2 eV from measured ones on average, but both in gaps of over 3.5 eV were 0.8 too high; formation energies were 0.5 eV off for Schottky and Frenkel pairs, nearly all in halides, and a like calculation of neutral oxygen vacancies was 0.8 eV off."}, "notes": ["Charges from +1 to −3 were calculated, in a supercell of 60 atoms whose images lie 10.0 Å apart. There, at one mean-value k-point, away from Γ, VASP relaxed 26 defect structures with PBEsol, and then, with r²SCAN+rVV10, the best at each charge that the defect held. A relaxation stops, often at its first step in the second functional, once it is predicted to gain under 4 meV more in the first or 8 meV in the second, and that gain is counted. One that runs out of steps may have up to 50 meV left. The size correction (after Kumagai and Oba) uses a static permittivity of 59 to 66 by axis.", "Where V has a partly filled d or f shell, its levels are less sure, since r²SCAN misplaces such a shell.", "The remaining notes are on the crystal's structure and ground state.", "The gap in r²SCAN+rVV10 is typically 20 to 30% too narrow, by our tests."], "caution": "Some of these results are doubtful; see the notes after them.", "structure": {"cell": {"a": 7.098, "b": 9.993, "c": 7.011}, "sites": [["Ba", "4c", 0.0467, 0.25, 0.4902], ["Zr", "4a", 0, 0, 0], ["S", "4c", 0.4951, 0.25, 0.5633], ["S", "8d", 0.2105, 0.533, 0.7105]], "relaxed_in": "r²SCAN+rVV10", "starting_structure": "a calculated one from the Materials Project"}, "values": {"host_band_gap_eV": 1.81, "stable_charges": [1, 0, -1, -2], "transition_levels": [{"charges": "+1/0", "above_valence_band_eV": 0.86, "below_conduction_band_eV": 0.95}, {"charges": "0/-1", "above_valence_band_eV": 0.99, "below_conduction_band_eV": 0.82}, {"charges": "-1/-2", "above_valence_band_eV": 1.5, "below_conduction_band_eV": 0.31}], "formation_energy_with_fermi_level_at_valence_band_top_eV": {"+1": 0.0, "0": 0.86, "-1": 1.85, "-2": 3.35}, "formation_energy_with_fermi_level_in_mid_gap_eV": 0.86, "growth_for_these_energies": {"favours_the_defect": "most", "chemical_potentials_from_elements_at_0_K_eV": {"V": -2.67, "Zr": -5.04}, "in_equilibrium_with": ["solid V₃S₄ from the Materials Project", "solid Ba₃V₂S₇ (structure by analogy)", "solid Ba₃V₂S₈ from OQMD"]}, "unpaired_electrons": {"+1": 0, "0": 1, "-1": 2, "-2": 3}, "capture_of_a_carrier": {"charge_before": 1, "captures": "electron", "zero_phonon_line_eV": 0.95, "relaxation_energy_eV": 0.57, "mean_phonon_energy_meV": 32, "huang_rhys_factor": 17.9, "classical_barrier_to_nonradiative_capture_eV": 0.06, "emission_peak_if_radiative_eV": null, "emission_width_at_300_K_eV": null}}, "ground_state": {"method": "r²SCAN+rVV10", "program": "our DFT code", "energy_above_hull_meV_per_atom": 0, "magnetic_order": "none"}, "notes_on_the_results": {"notes": ["Aligned by the mean electrostatic potential, HSE06's valence-band top lies 0.35 eV below r²SCAN+rVV10's, and its conduction-band bottom 0.13 eV above r²SCAN+rVV10's, whose gap is 1.33 eV with the supercell's settings. Unless it is said below, a deep level stays put while those edges move, so its depth changes by that edge's shift.", "At a charge of +1, it has 5 S at 2.16 to 2.66 Å, where Zr had 6 S at 2.54 Å (of which 1 S is now 2.76 Å away), and lies 0.4 Å off the site. At a charge of 0, with one unpaired electron and 83% of the atoms' spin on one V, it has 6 S at 2.19 to 2.69 Å, where Zr had 6 S at 2.54 Å, and lies 0.3 Å off the site. At a charge of −1, with two unpaired electrons and 91% of the atoms' spin on one V, it has 6 S at 2.46 to 2.50 Å, where Zr had 6 S at 2.54 Å. At a charge of −2, with three unpaired electrons and 86% of the atoms' spin on one V, it has 6 S at 2.49 to 2.51 Å, where Zr had 6 S at 2.54 Å.", "At a charge of +1 the defect can capture an electron from the conduction-band bottom, which frees 0.95 eV. The atoms then move, by 3.9 amu^½ Å in mass-weighted distance, and give 0.57 eV to phonons, so the emission peaks at 0.37 eV. Of that relaxation, 0.15 eV is the correction for the cell's size, mostly for the ions' polarisation beyond it. The motion and its forces are only those within the cell. By the forces that set off that motion, the phonons' mean energy is 32 meV, and so the Huang–Rhys factor is 18. That makes the band 0.32 eV wide at half its height in the cold, and 0.43 eV at 300 K. The two states' parabolas cross 0.06 eV up, which is the classical barrier to capture without light. Any error in HSE06's gap passes into these energies. Stiff modes rule the phonons' mean energy, so the Huang–Rhys factor is a lower bound. This isn't the light of a transition within V's own d or f shells, which wasn't calculated. By these energies so much of what the capture frees goes to phonons that it would hardly give light, so its peak and width are only for information. In our tests in GaN, this method's emission peaks were 0.15 to 0.9 eV too low.", "With the Fermi level at the valence-band top, the formation energy is 6.96 eV at a charge of −3. By these runs that charge is never stable, and in a larger cell the defect may not keep it.", "With the Fermi level less than 0.13 eV below the conduction-band bottom its energy is below zero, so it would form until it had pushed the Fermi level back.", "The charge 0 is stable by only 0.06 eV, which is within this method's error, so it may not be stable at all. Only the nearest neighbours are listed, so longer bonds may be left out."]}, "run_times": {"this_property": ["Our DFT code, r²SCAN single point, 2 runs (20 atoms): 14 s (24 k-points) and 29 s (90 k-points) on 4 vCPUs (Intel Xeon 6975P-C).", "Our DFT code, r²SCAN single point with band energies, 4 runs (20 atoms): from 12 s (32 k-points, bands at 4 k-points) to 36 s (24 k-points, bands at 57 k-points) on 4 vCPUs, summing to 1.8 min.", "Our DFT code, HSE06 single point with band energies (20 atoms, 32 k-points, bands at 4 k-points): 2.2 min on 32 vCPUs (AMD EPYC).", "Our DFT code, r²SCAN DFPT Γ-point phonons, permittivity and Born charges with their ground state (20 atoms, 72 k-points, further k-points of its own for the field's response): 2.7 min on 16 vCPUs (AMD EPYC).", "pydefect, finite-size charge corrections, 28 runs: 2 to 4 s each on 4 vCPUs (AMD EPYC), summing to 90 s.", "Its runs, timed or not, include those on the perfect crystal, and any on an element, but not those behind its hull of competing phases."]}}